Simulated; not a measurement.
{"formula": "SrLaAgSe3", "space_group": "Pnma", "property": "effective masses", "method": {"name": "r²SCAN+rVV10 without spin–orbit coupling or phonons, as the bare bands' conductivity masses, averaged over each edge's carriers at 300 K", "program": "The DFT code and BoltzTraP2 26.3.1", "known_error": "In our tests against HSE06 with spin–orbit coupling, r²SCAN's mean masses were 8% off for the electrons of 12 semiconductors and 13% off for the holes of nine, which were mostly too light."}, "notes": ["A carrier's mass is the harmonic mean over directions.", "The distance to the next band is the least at one k-point, among the states within 0.1 eV of the edge.", "The remaining notes are on the crystal's structure and ground state.", "r²SCAN+rVV10 puts Cu's and Ag's filled d levels too high, so such a compound's gap is typically 0.6 to 1.1 eV too narrow, and can close."], "values": {"electron_mass_mₑ": 0.88, "electron_masses_by_direction_mₑ": {"along b": 0.52, "along c": 1.4, "along a": 1.4}, "electron_density_of_states_mass_mₑ": 1.0, "effective_density_of_conduction_states_at_300_K_per_cm3": 2.5e+19, "conduction_bottom_at": "Γ", "distance_to_the_next_conduction_band_eV": 0.11, "hole_mass_mₑ": 1.4, "hole_masses_by_direction_mₑ": {"along b": 1.2, "along c": 1.3, "along a": 1.8}, "hole_density_of_states_mass_mₑ": 1.8, "effective_density_of_valence_states_at_300_K_per_cm3": 6e+19, "valence_top_at": "Γ", "distance_to_the_next_valence_band_eV": 0.0}, "structure": {"cell": {"a": 11.133, "b": 4.275, "c": 13.763}, "sites": [["Ag", "4c", 0.2341, 0.25, 0.2263], ["Sr", "4c", 0.2829, 0.25, 0.5032], ["La", "4c", 0.0176, 0.25, 0.7378], ["Se", "4c", 0.0442, 0.25, 0.1124], ["Se", "4c", 0.2614, 0.25, 0.8412], ["Se", "4c", 0.4078, 0.25, 0.0984]], "relaxed_in": "r²SCAN+rVV10", "starting_structure": "a calculated one from the Open Quantum Materials Database"}, "ground_state": {"method": "r²SCAN+rVV10", "program": "dft", "energy_above_hull_meV_per_atom": 16, "magnetic_order": "none"}, "run_times": {"this_property": ["r²SCAN+rVV10 single point with band energies, 6 runs (24 atoms, 20 k-points): from 22 s (bands at 24 k-points) to 97 s (bands at 320 k-points) on 16 vCPUs (AMD EPYC), summing to 6.7 min.", "BoltzTraP2, band interpolation and Boltzmann transport (24 atoms, 12 bands, 458 irreducible k-points): 10 s on 4 vCPUs (AMD EPYC).", "Together these used 1.8 vCPU-hours."]}}